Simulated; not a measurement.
{"step": "Mo(CH2CHCH2)* + H* → Mo* + CH3CHCH2*", "face": "Mo(111)", "about": "Part of a network of reactions for the thermal atomic layer deposition of Mo on itself. The slab was cut from the crystal at rev-vdW-DF2's lattice (a = 3.149 Å), and is 9.7 Å thick, with its lowest 50% of atoms held. In rev-vdW-DF2 its surface energy is 8% above that of the lowest face that was tried, (110). In rev-vdW-DF2's tests of this slab with Cl, CO and an adatom, a finer k-mesh than the energies' moved an energy of adsorption by up to 0.03 eV (1.5%), a wider cell (where the site was the same) by 0.010 eV (0.6%), and more held layers by 0.06 eV (3.7%), where the percentages are of those energies' mean size.", "method": "Plane-wave PAW DFT in our DFT code. rev-vdW-DF2 made the structures and vibrations, from starts that learned potentials proposed, and r²SCAN+rVV10, optB88-vdW and RPBE are single points on those structures. optB88-vdW is close kin to rev-vdW-DF2, so their agreement shows little, and RPBE has no dispersion, so it binds large fragments too weakly. A star marks what is adsorbed. Each fragment is alone in its cell on a clean face, where a film that grows is crowded and rough. Energies are electronic, with no zero-point energy unless they say so. The slab is Mo84, with its lowest 42 atoms held, in a cell of 1.20 nm² by 27.5 Å, with a dipole correction. Its k-mesh is 2×2 shifted for structures and 3×3 shifted for energies, which are extrapolated from a Gaussian smearing of 0.2 eV. Each energy had a search for lower electronic states. rev-vdW-DF2's also tested for a magnet, and the other methods have spin only where it found one. Wavenumbers are with the slab held still, so by the reduced mass the stretch of a bond to one of its atoms is too low, by up to about half where that atom is much the lighter. Reactants and products are each at their lowest found, and apart, from runs that aren't among those timed here. Atoms count as bonded within 1.22 times the sum of their covalent radii plus 0.1 Å, and hollows of different stacking aren't told apart.", "search": "The learned potential PET-MAD began 32 scans, and refined the lowest, which it also tried at 24 other places. Another learned potential climbed from 32 copies of the lowest tops. DFT tried 3 of the lowest paths, and a lower one may exist. Moves between sites and conformers are taken to be faster than the step. One calculator jumped between all these structures, which is the likely cause of any warning on its trajectory's energy.", "known_errors": ["Against 15 barriers of small molecules on Ru, Rh, Ir and NiAl, derived from measurements (three are those of functionals that match molecular beams, one of them RPBE), the mean absolute error was 0.41 eV (46% of the mean size) in rev-vdW-DF2, 0.50 (55%) in r²SCAN+rVV10, 0.35 (39%) in optB88-vdW and 0.16 (18%) in RPBE. On average rev-vdW-DF2 put the 7 from the gas 0.56 eV (77%) too low, the 5 splittings on the surface 0.29 eV (31%) too low and the 3 recombinations 0.28 eV (22%) too high. In rev-vdW-DF2, 29 differences between them of over 0.2 eV (0.87 on average) were 58% off, and 86% had the right sign. So rev-vdW-DF2 missed our pass mark (0.2 eV and 25%, with differences under 50% off and 85% right in sign). RPBE met it. Trends between faces are barely tested. No measured case had a halogen, a precursor or a large ligand, or was on Mo or a silicide.", "In all 26 whole reactions that were checked against tabulated enthalpies (of metal halides, carbonyls and RuO₄), all four methods put the way from the gaseous precursor to the film too far uphill, by a mean 1.6 to 1.9 eV a molecule (47% to 57% of the mean size). Their spread doesn't show this error, and how it's shared among the steps is unknown.", "A random 162 steps were searched again on PET-MAD alone, about three times as hard and from another seed. In rev-vdW-DF2 its top was over 0.1 eV lower (about 14% of a typical barrier) in 24, and that much higher in 11. Only 10 of the lower ones were converged saddles that lead to the products, and those were at most 0.5 eV lower.", "As a test of the program alone, VASP made r²SCAN+rVV10 single points on the same structures for 1099 steps of smaller fragments without spin. Its barriers differed from our DFT code's by a mean 0.004 eV (0.6% of their mean size), and by at most 0.03."], "outcome": "The top is a saddle that was converged on DFT's forces, with a negative curvature along its mode. DFT relaxations from its two sides gave the structures before and after it. Those could stop at 0.05 eV/Å, so either may be a shelf and no true minimum. It's the highest point of a path of several stages, not all of which DFT followed. The saddle's mode hardly changes the reacting Mo–C or C–H distance, so it's mainly another motion, such as a turn, a slide or an approach to the slab.", "top_above_the_reactants_eV": {"rev-vdW-DF2": 1.24, "r²SCAN+rVV10": 1.44, "optB88-vdW": 1.19, "RPBE": 1.17, "range": "0.27 eV, 21% of their mean size (0.25 eV without RPBE)"}, "reaction_energy_eV": {"rev-vdW-DF2": 0.56, "r²SCAN+rVV10": 0.7, "optB88-vdW": 0.54, "RPBE": 0.67, "range": "0.16 eV, 26% of their mean size (0.16 eV without RPBE)", "signs": "agree"}, "rates": {"about": "By transition-state theory, at kT/h over the highest in free energy of the top and the two sides, with no tunnelling, diffusion or count of equivalent paths. Where two fragments meet, a constant is per site, and is to be multiplied by both coverages. The adsorbate's atoms vibrate harmonically on a rigid slab, with imaginary modes and those under 50 cm⁻¹ raised to that, which understates the entropy of what is loosely bound.", "°C": [200, 300, 400], "forward": {"rev-vdW-DF2_zero_point_change_to_the_top_eV": 0.09, "rev-vdW-DF2_prefactor_over_the_top_at_300_°C_per_s": "5.5e+13", "log10_rate_constant_per_s": {"rev-vdW-DF2": [-0.6, 2.0, 3.8], "r²SCAN+rVV10": [-2.6, 0.3, 2.3], "optB88-vdW": [0.0, 2.4, 4.1], "RPBE": [0.3, 2.7, 4.3], "range": [2.9, 2.4, 2.0], "range_without_RPBE": [2.6, 2.1, 1.8]}}, "backward": {"rev-vdW-DF2_zero_point_change_to_the_top_eV": -0.02, "rev-vdW-DF2_prefactor_over_the_top_at_300_°C_per_s": "2.7e+13", "log10_rate_constant_per_s": {"rev-vdW-DF2": [6.3, 7.6, 8.5], "r²SCAN+rVV10": [5.7, 7.1, 8.1], "optB88-vdW": [6.5, 7.8, 8.7], "RPBE": [8.3, 9.2, 9.9], "range": [2.6, 2.1, 1.8], "range_without_RPBE": [0.8, 0.7, 0.6]}}}, "in_rev-vdW-DF2": {"apart": {"Mo(CH2CHCH2)*": "Mo to 7 Mo; C to 1 Mo (×2)", "H*": "H to 2 Mo", "Mo*": "Mo to 7 Mo", "CH3CHCH2*": "C to 2 Mo (×2); H to 1 Mo"}, "along_the_path": {"before": {"eV_against_the_top_on_the_structures_mesh": -0.65, "parting_Mo1–C2_Å": 2.35, "forming_C7–H10_Å": 1.16, "bonded": "Mo to 7 Mo; C to 1 Mo"}, "top": {"eV_against_the_top_on_the_structures_mesh": 0.0, "parting_Mo1–C2_Å": 2.44, "forming_C7–H10_Å": 1.1, "bonded": "Mo to 7 Mo; C to 1 Mo (×2)"}, "after": {"eV_against_the_top_on_the_structures_mesh": -0.51, "parting_Mo1–C2_Å": 2.34, "forming_C7–H10_Å": 1.1, "bonded": "Mo to 7 Mo; C to 1 Mo (×2)"}}, "at_the_top": {"bonds_to_the_slab_Å": {"Mo1–Mo(s)": [2.44, 2.59, 2.67, 2.74, 3.0, 3.03, 3.08], "C2–Mo(s)": [2.41], "C5–Mo(s)": [2.38]}, "own_bonds_Å": {"Mo1–C2": 2.44, "C2–C5": 1.43, "C5–C7": 1.51}, "bader_charge_e": -0.35, "bader_charges_e": {"Mo1": 0.08, "C2": -0.32, "C5": -0.21, "C7": 0.03}, "work_function_eV": {"clean": 4.27, "with_it": 3.91}, "d_band_centre_of_the_bonded_atoms_when_clean_eV": -0.17, "largest_move_of_a_slab_atom_Å": 0.17, "wavenumbers_cm-1": "103i 51 87 117 124 146 196 198 228 290 367 513 691 783 870 896 996 1129 1164 1334 1354 1401 1405 1428 2880 2902 2913 2929 2963 3040", "structure_Å": "Mo1 0.00 0.00 0.88; C2 1.89 0.09 2.43; H3 1.04 0.54 2.97; H4 2.77 0.73 2.48; C5 2.01 -1.33 2.36; H6 3.03 -1.73 2.25; C7 1.05 -2.26 3.06; H8 1.06 -3.27 2.62; H9 1.32 -2.35 4.13; H10 0.00 -1.91 3.02; Mo(s) -0.03 -0.02 -1.55; Mo(s) -2.60 0.47 -0.69; Mo(s) 0.81 -2.47 -0.67; Mo(s) 1.67 1.94 -0.70; Mo(s) -0.90 2.38 0.06; Mo(s) 2.44 -0.53 0.17; Mo(s) -1.76 -1.93 0.05"}}, "run_times": ["a search for a fragment's poses with the learned potential PET-MAD (93 atoms): 588 s on 16 vCPUs (Intel Xeon).", "a search for a step's saddles with the learned potential PET-MAD (94 atoms): 1,820 s on 16 vCPUs (AMD EPYC).", "rev-vdW-DF2 search for a saddle and its ends in our DFT code, with the learned potential PET-MAD choosing the steps (94 atoms): 8,025 s on 16 vCPUs (AMD EPYC).", "rev-vdW-DF2 relaxation of a slab in our DFT code (84 atoms): 71 s on 16 vCPUs (Intel Xeon).", "rev-vdW-DF2 single point on a slab in our DFT code, with a search for lower electronic states, 3 runs (84 to 94 atoms): 73 to 1,565 s each on 16 vCPUs (AMD EPYC, Intel Xeon).", "r²SCAN+rVV10 single point on a slab in our DFT code, with a search for lower electronic states, 2 runs (84 to 94 atoms): 220 to 513 s each on 16 vCPUs (AMD EPYC, Intel Xeon).", "optB88-vdW single point on a slab in our DFT code, with a search for lower electronic states, 2 runs (84 to 94 atoms): 70 to 179 s each on 16 vCPUs (AMD EPYC).", "RPBE single point on a slab in our DFT code, with a search for lower electronic states, 2 runs (84 to 94 atoms): 80 to 167 s each on 16 vCPUs (AMD EPYC, Intel Xeon).", "searches for saddles and their ends with a learned potential, and not DFT (94 atoms): 34 s on one shared H100.", "rev-vdW-DF2 force constants of an adsorbate by finite differences in our DFT code, 2 runs (94 atoms): 835 to 836 s each on 16 vCPUs (AMD EPYC)."]}